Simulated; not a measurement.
{"series": "Wet etching by H₂O₂, as an oxidant, with 3 further water molecules: GeH–SiH₃, with SiH₃ or GeH₃ on the centre", "what_changes": "the number of GeH₃ groups on the centre", "about": "These values are gathered from the members' own records, and the series may have further members that aren't given here. A pair of members is compared in the methods that have both. The methods disagree on it if two put it in opposite orders, each by more than any stated margin, and it's otherwise too close to tell if one is within that margin. Signs are counted likewise. A percentage is null where the mean size is within the margin. Agreement between methods doesn't show that they're right.", "quantities": [{"quantity": "the free-energy barrier at 25 °C, in kJ/mol, as the largest rise from the separate reactants, their complex or an intermediate", "methods_and_checks": ["Each cluster is a free molecule, whose name gives the bond that breaks after a dash, or as atoms 1 and 2 of its SMILES, and one step's rate isn't a film's etch rate. The functionals' values are def2-TZVPD single points by PySCF 2.15.1, in SMD water unless another continuum is named, on B3LYP-D4's structures, which a learned potential proposed, and with B3LYP-D4's vibrations. Any CCSD(T) is Psi4 1.11's DLPNO, with MP2's correction to the basis limit and ωB97M-V's solvation. The separate reactants are the cluster alone, and the etchant with its waters, each at 1 mol/L but for water, which is pure. Every method's barrier is along the path whose top is the lowest found by ωB97M-V, though it may start from a minimum beside that path, and every method's highest free energy is on that same path, which needn't be the lowest by the other methods. These calculations missed their check against measurements. ωB97M-V's barriers are 13 kJ/mol (17%) off on average for molecules in water, and order 49 of 53 clearly different pairs rightly, but its differences are about as far off as the measured ones are large. Against films' etch rates it's 27 kJ/mol (30%) off for Si, Ge and their compounds, and 44 (54%) too low for metals' oxides. It orders only 24 of 35 clear pairs of films rightly, and wrongly makes nitride faster than silica in dilute HF, and Ge slower than Si in H₂O₂.", "In our oxidations by peroxides, ωB97M-V is on average 14 kJ/mol (about 12% of the barrier) above CCSD(T) at 100 highest saddles whose O–O is over 1.7 Å, by up to 49, but on average level with it at 292 shorter ones. So a barrier with a long O–O is probably too high, and its choice between two mechanisms with unlike O–O lengths is unreliable.", "The products' complex is the lowest oxidised form that was found, which may lie further steps beyond the last saddle."], "members": [{"member": "GeH(SiH₃)₂–SiH₃", "note": "Oxidation in one step.", "ωB97M-V": 129.8, "PBE0-D3(BJ)": 115.2, "r²SCAN-D4": 88.2, "LC-ωPBE-D3(BJ)": 148.4, "ωB97M-V in C-PCM": 140.0}, {"member": "GeH(GeH₃)(SiH₃)–SiH₃", "note": "Oxidation in several steps.", "ωB97M-V": 129.3, "PBE0-D3(BJ)": 124.6, "LC-ωPBE-D3(BJ)": 164.2, "ωB97M-V in C-PCM": 131.0}, {"member": "GeH(GeH₃)₂–SiH₃", "note": "Oxidation in several steps.", "ωB97M-V": 131.6, "PBE0-D3(BJ)": 114.6, "r²SCAN-D4": 86.7, "LC-ωPBE-D3(BJ)": 151.1, "ωB97M-V in C-PCM": 141.4}]}, {"quantity": "the path's highest free energy above the separate reactants at 25 °C, in kJ/mol", "methods_and_checks": ["Each cluster is a free molecule, whose name gives the bond that breaks after a dash, or as atoms 1 and 2 of its SMILES, and one step's rate isn't a film's etch rate. The functionals' values are def2-TZVPD single points by PySCF 2.15.1, in SMD water unless another continuum is named, on B3LYP-D4's structures, which a learned potential proposed, and with B3LYP-D4's vibrations. Any CCSD(T) is Psi4 1.11's DLPNO, with MP2's correction to the basis limit and ωB97M-V's solvation. The separate reactants are the cluster alone, and the etchant with its waters, each at 1 mol/L but for water, which is pure. Every method's barrier is along the path whose top is the lowest found by ωB97M-V, though it may start from a minimum beside that path, and every method's highest free energy is on that same path, which needn't be the lowest by the other methods. These calculations missed their check against measurements. ωB97M-V's barriers are 13 kJ/mol (17%) off on average for molecules in water, and order 49 of 53 clearly different pairs rightly, but its differences are about as far off as the measured ones are large. Against films' etch rates it's 27 kJ/mol (30%) off for Si, Ge and their compounds, and 44 (54%) too low for metals' oxides. It orders only 24 of 35 clear pairs of films rightly, and wrongly makes nitride faster than silica in dilute HF, and Ge slower than Si in H₂O₂.", "In our oxidations by peroxides, ωB97M-V is on average 14 kJ/mol (about 12% of the barrier) above CCSD(T) at 100 highest saddles whose O–O is over 1.7 Å, by up to 49, but on average level with it at 292 shorter ones. So a barrier with a long O–O is probably too high, and its choice between two mechanisms with unlike O–O lengths is unreliable.", "The products' complex is the lowest oxidised form that was found, which may lie further steps beyond the last saddle."], "members": [{"member": "GeH(SiH₃)₂–SiH₃", "ωB97M-V": 129.8, "PBE0-D3(BJ)": 115.2, "r²SCAN-D4": 88.2, "LC-ωPBE-D3(BJ)": 148.4, "ωB97M-V in C-PCM": 140.0}, {"member": "GeH(GeH₃)(SiH₃)–SiH₃", "ωB97M-V": 129.3, "PBE0-D3(BJ)": 124.6, "LC-ωPBE-D3(BJ)": 164.2, "ωB97M-V in C-PCM": 131.0}, {"member": "GeH(GeH₃)₂–SiH₃", "ωB97M-V": 131.6, "PBE0-D3(BJ)": 114.6, "r²SCAN-D4": 86.7, "LC-ωPBE-D3(BJ)": 151.1, "ωB97M-V in C-PCM": 141.4}]}, {"quantity": "the free energy of the whole reaction with the neutral reagent, between separate molecules with no explicit water at 25 °C, in kJ/mol", "methods_and_checks": ["Each cluster is a free molecule, whose name gives the bond that breaks after a dash, or as atoms 1 and 2 of its SMILES, and one step's rate isn't a film's etch rate. The functionals' values are def2-TZVPD single points by PySCF 2.15.1, in SMD water unless another continuum is named, on B3LYP-D4's structures, which a learned potential proposed, and with B3LYP-D4's vibrations. Any CCSD(T) is Psi4 1.11's DLPNO, with MP2's correction to the basis limit and ωB97M-V's solvation. The separate reactants are the cluster alone, and the etchant with its waters, each at 1 mol/L but for water, which is pure.", "Against eight measured equilibria, ωB97M-V's net reactions are 28 kJ/mol (109%) too favourable for the four in which HF replaces a borate's OH, and 6 (47%) off on average for the rest."], "members": [{"member": "GeH(SiH₃)₂–SiH₃", "ωB97M-V": -410.6, "PBE0-D3(BJ)": -389.5, "r²SCAN-D4": -400.3, "LC-ωPBE-D3(BJ)": -403.6, "CCSD(T)": -415.7, "ωB97M-V in C-PCM": -409.4}, {"member": "GeH(GeH₃)(SiH₃)–SiH₃", "ωB97M-V": -412.6, "PBE0-D3(BJ)": -391.3, "r²SCAN-D4": -402.4, "LC-ωPBE-D3(BJ)": -405.5, "CCSD(T)": -418.0, "ωB97M-V in C-PCM": -410.0}, {"member": "GeH(GeH₃)₂–SiH₃", "ωB97M-V": -414.8, "PBE0-D3(BJ)": -393.4, "r²SCAN-D4": -404.8, "LC-ωPBE-D3(BJ)": -407.7, "CCSD(T)": -420.2, "ωB97M-V in C-PCM": -411.1}], "agreement": {"margin": 4.0, "all methods": {"on_each_member's_sign": {"agree": 3, "disagree": 0}, "on_each_pair's_order": {"agree": 0, "disagree": 0, "too_close_to_tell": 3}}, "PBE0-D3(BJ) against ωB97M-V": {"on_each_member's_sign": {"agree": 3, "disagree": 0}, "on_each_pair's_order": {"agree": 0, "disagree": 0, "too_close_to_tell": 3}, "mean_difference": 21.3, "mean_absolute_difference_as_percent_of_the_mean_size": 5.2, "mean_absolute_difference_in_changes_between_members_as_percent_of_their_mean_size": null}, "r²SCAN-D4 against ωB97M-V": {"on_each_member's_sign": {"agree": 3, "disagree": 0}, "on_each_pair's_order": {"agree": 1, "disagree": 0, "too_close_to_tell": 2}, "mean_difference": 10.2, "mean_absolute_difference_as_percent_of_the_mean_size": 2.5, "mean_absolute_difference_in_changes_between_members_as_percent_of_their_mean_size": null}, "LC-ωPBE-D3(BJ) against ωB97M-V": {"on_each_member's_sign": {"agree": 3, "disagree": 0}, "on_each_pair's_order": {"agree": 1, "disagree": 0, "too_close_to_tell": 2}, "mean_difference": 7.07, "mean_absolute_difference_as_percent_of_the_mean_size": 1.7, "mean_absolute_difference_in_changes_between_members_as_percent_of_their_mean_size": null}, "CCSD(T) against ωB97M-V": {"on_each_member's_sign": {"agree": 3, "disagree": 0}, "on_each_pair's_order": {"agree": 1, "disagree": 0, "too_close_to_tell": 2}, "mean_difference": -5.3, "mean_absolute_difference_as_percent_of_the_mean_size": 1.3, "mean_absolute_difference_in_changes_between_members_as_percent_of_their_mean_size": null}, "ωB97M-V in C-PCM against ωB97M-V": {"on_each_member's_sign": {"agree": 3, "disagree": 0}, "on_each_pair's_order": {"agree": 0, "disagree": 0, "too_close_to_tell": 3}, "mean_difference": 2.5, "mean_absolute_difference_as_percent_of_the_mean_size": 0.6, "mean_absolute_difference_in_changes_between_members_as_percent_of_their_mean_size": null}}}]}